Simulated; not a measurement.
{"formula": "Tb2CuGe4O12", "space_group": "P-1", "property": "orbital make-up of the electronic states", "method": {"name": "r²SCAN+U (U = 3 eV on Cu), with Löwdin's projections of the states", "program": "our DFT code", "known_error": "In our tests on eleven compounds of Cr to Ni, VASP's U, which acts on other orbitals than our DFT code's, gave the d states 1 to 9 points more of the valence edge, in one made the lowest empty state another band's, and moved the d states' centre up by up to 0.4 eV and the anion's p down by up to 0.6 in the five where those were compared, while another choice of orbitals often changes a share by 10 to 60% of itself."}, "notes": ["Our DFT code projects the states on free atoms' orbitals, made orthogonal by Löwdin's method, and our own script averages over energy, so counts and shares are approximate.", "A shell's centre is the mean energy of the middle 80% of its filled states, over all its element's atoms, and its marks are the means around their 10% and 90% points. Its count includes its share of the bonds, so a formally empty shell has one too.", "What a shell has below the lowest energy that is counted, as in the 2s bands of N, O and F, is left out, so its count can be short.", "Energies are from the valence-band top, and states are counted down to −12 eV, or −17 for Ge 4s. A shell may have gaps between its marks, so its centre is a mean and needn't be a level. Weight in a distant band can pull a mark far out, and the centre too.", "The U lowers the filled states of the shell that it acts on and raises the empty ones, so these figures depend on its size.", "The shares of the highest filled and the lowest empty state are means over any states that are degenerate with them. Those within 0.3 eV can differ, since a flatter band nearby can outweigh that state.", "The rest of the states lies in shells that aren't named, such as most elements' outer s, or in no orbital, as between the atoms. Most metals' empty p shells aren't projected on, so their neighbours' counts and shares take in part of that weight.", "The d shell of Tb is wide enough to take in part of the neighbours' states, so its weight in the filled states can be too high.", "The remaining notes are on the crystal's structure and ground state.", "Tb is calculated as trivalent, with its 4f electrons held in the core, so their moment and levels are left out. Its PAW file is pslibrary's, regenerated with an added f projector that was set by agreement with VASP.", "Tb's filled 4f level can really lie above the anions' bands, and narrow the gap greatly.", "In our tests on ten oxides and oxychlorides of divalent Cu, the gap in r²SCAN with a U missed measured ones by 0.4 eV on average, and was from 1.0 too narrow to 0.4 too wide.", "r²SCAN+U can choose the wrong magnetic order, or give one to a crystal that really has none."], "caution": "The crystal's structure or ground state is in some doubt; see the notes after the results.", "values": {"filled_shells": {"Tb 5d": {"electrons_per_atom": 1.1, "centre_eV": -2.82, "lower_mark_eV": -5.2, "upper_mark_eV": -1.3}, "Cu 3d": {"electrons_per_atom": 9.2, "centre_eV": -3.02, "lower_mark_eV": -5.1, "upper_mark_eV": -1.0}, "Ge 4s": {"electrons_per_atom": 0.5, "centre_eV": -7.4, "lower_mark_eV": -8.6, "upper_mark_eV": -4.5}, "Ge 4p": {"electrons_per_atom": 1.0, "centre_eV": -4.23, "lower_mark_eV": -6.2, "upper_mark_eV": -2.2}, "O 2p": {"electrons_per_atom": 5.0, "centre_eV": -2.48, "lower_mark_eV": -5.7, "upper_mark_eV": -0.8}}, "shares_within_0.3_eV_of_the_valence_band_top_percent": {"O 2p": 78, "Cu 3d": 16, "Tb 5d": 1, "Ge 4p": 1, "the rest": 4}, "shares_within_0.3_eV_of_the_conduction_band_bottom_percent": {"Cu 3d": 68, "O 2p": 22, "Ge 4p": 2, "Ge 4s": 1, "Tb 5d": 1, "the rest": 7}, "shares_of_the_highest_filled_state_percent": {"O 2p": 79, "Cu 3d": 15, "Tb 5d": 1, "Ge 4p": 1, "the rest": 3}, "shares_of_the_lowest_empty_state_percent": {"Cu 3d": 68, "O 2p": 19, "Ge 4p": 2, "Ge 4s": 2, "Tb 5d": 1, "the rest": 7}, "other_spins_edge_below_the_valence_band_top_eV": 0.18, "other_spins_edge_above_the_conduction_band_bottom_eV": 1.11, "top_and_bottom_have_opposite_spins": true}, "structure": {"cell": {"a": 4.921, "b": 7.226, "c": 7.945, "alpha": 66.39, "beta": 87.16, "gamma": 77.47}, "sites": [["Tb", "2i", 0.0479, 0.7684, 0.4539], ["Cu", "1a", 0, 0, 0], ["Ge", "2i", 0.4211, 0.3819, 0.7958], ["Ge", "2i", 0.4612, 0.1671, 0.2216], ["O", "2i", 0.2201, 0.4215, 0.6071], ["O", "2i", 0.2296, 0.0653, 0.3876], ["O", "2i", 0.2472, 1.006, 0.7977], ["O", "2i", 0.2522, 0.7732, 0.1913], ["O", "2i", 0.2658, 0.3016, 0.0099], ["O", "2i", 0.4151, 0.6537, 0.7168]], "relaxed_in": "r²SCAN+U (U = 3 eV on Cu)", "starting_structure": "a measured one from the Crystallography Open Database"}, "ground_state": {"method": "r²SCAN+U", "program": "our DFT code", "energy_above_hull_meV_per_atom": 20, "magnetic_order_without_4f_moments": "ferromagnetic", "kind_of_order_is_decided_in_this_method": false}, "notes_on_the_results": {"notes": ["The remaining notes are on the crystal's structure and ground state.", "The magnetic order is undecided, since the lowest states are too close to rank with confidence.", "The gap depends on the order: in r²SCAN+U and on the same k-points, another state, with opposed spins and no net moment, has a gap that is 0.13 eV wider.", "The electrons with a U may settle in several states, and this is the lowest that a search found in this cell."]}, "run_times": {"this_property": ["Our DFT code, r²SCAN+U single point with density of states (19 atoms, 96 k-points, 864-point k-mesh for the density of states, spin-polarised): 5.4 min on 16 vCPUs (AMD EPYC)."]}}